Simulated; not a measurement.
{"formula": "Ag2HgSnSe2S2", "space_group": "C2", "property": "Mössbauer parameters", "of": {"nucleus": "119Sn"}, "method": {"name": "r²SCAN+rVV10", "program": "dft", "known_error": "In our tests its isomer shifts missed 27 measured ones by 0.12 mm/s on average, and its splittings were typically a quarter off, and too large for tin(II)."}, "notes": ["The parameters are for atoms at rest. The splitting has the sign of eQVzz, for the excited nucleus's tabulated quadrupole moment Q of −132 mb (Stone, IAEA, INDC(NDS)-0833, 2021).", "The isomer shift is against CaSnO₃ or SnO₂, from the density at the nucleus by a straight line that is fitted to measured shifts. How well it ranks similar crystals hasn't been tested.", "Spin–orbit coupling is left out, which can move the gradients at and beside Hg and Sn. In our tests it moved some heavy elements' by next to nothing, and Bi's in Bi₂Se₃ by over half.", "The remaining notes are on the crystal's structure and ground state.", "The ground state's two gaps alone don't show whether spin–orbit coupling has inverted the bands.", "r²SCAN+rVV10 puts Cu's and Ag's filled d levels too high, so such a compound's gap is typically 0.6 to 1.1 eV too narrow, and can close."], "structure": {"cell": {"a": 13.387, "b": 5.805, "c": 5.874, "beta": 115.57}, "sites": [["Ag", "4c", 0.2461, 0, 0.2892], ["Hg", "2a", 0, 0.5574, 0], ["Sn", "2b", 0, 0.0417, 0.5], ["Se", "4c", 0.1333, 0.7854, 0.8562], ["S", "4c", 0.1157, 0.2676, 0.3624]], "relaxed_in": "r²SCAN+rVV10", "starting_structure": "a calculated one from the Open Quantum Materials Database"}, "values": {"sites": {"Sn": {"isomer_shift_mm_per_s": 1.58, "quadrupole_splitting_mm_per_s": 0.13, "Vzz_1e21_V_per_m2": -1.56, "asymmetry": 0.36, "Vzz_axis": "at 33° to its shortest bond (to S)"}}}, "ground_state": {"method": "r²SCAN+rVV10", "program": "dft", "energy_above_hull_meV_per_atom": 29, "magnetic_order": "none"}, "notes_on_the_results": {"notes": ["By Löwdin's projections, Sn's valence shell holds 1.24 s and 1.99 p electrons, of which the p orbital along the axis of Vzz holds 0.65 electrons, and the two across it 0.67 each on average. These counts move charge from anions to cations, so they compare only between sites with like neighbours, and to about 0.03 electron. So small an imbalance says little about the gradient. In a few test crystals an s electron was worth about +3.6 mm/s of shift, and a p electron −0.4."]}, "run_times": {"this_property": ["r²SCAN+rVV10 single point with electric field gradients (8 atoms, 200 k-points): 15 s on 4 vCPUs (AMD EPYC).", "r²SCAN+rVV10 single point (8 atoms, 200 k-points): 23 s on 4 vCPUs (AMD EPYC).", "Together these used 2.5 vCPU-minutes."]}}